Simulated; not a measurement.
{"formula": "C16H12I2MnN8", "space_group": "C2/c", "property": "relaxed structure and formation energy", "method": {"name": "r²SCAN+rVV10", "program": "dft", "known_error": "On molecular and organic crystals with hydrogen in our tests, none with a Hubbard U, it put 14 formation energies 0.1 eV per atom below their measured enthalpies, and made volumes 5% too small, on average. Its competing phases and elements may have used any of our builds. Put on one zero, their energies agreed within 0.13 meV per atom in nine of ten, but about one magnetic run in fifty ended in another state."}, "notes": ["DFT took every step of the relaxation. No distortion of lower symmetry was looked for, except any that an order of spins or orbitals brings, so the crystal may be unstable against one.", "The values with spin–orbit coupling rest on a further run, with no atom moved and the spins started along c. All the others leave it out.", "The hull is built from a list of measured and predicted phases of these elements, in the same method. Most of those were relaxed by a learned potential and then loosely by DFT, which in a few left the potential's cell as it was.", "In our tests the cohesive energies of 22 transition metals missed by 0.4 eV per atom on average, and a compound carries its elements' errors in proportion.", "The formation energy leaves out zero-point energy, which matters with so much hydrogen.", "The cohesive energy is relative to free atoms, and not to free molecules.", "An organic compound can lie far above the hull and still keep, since its bonds change only over high barriers.", "The groups are judged by their atoms' distances, and leave out bonds to metals.", "A label such as C1 counts that element's sites, in the structure's order.", "Our list of phases has no other structure of this formula, so none was compared.", "Without a U, the gap in r²SCAN+rVV10 of a compound with moments on an open d shell can be several times too narrow.", "r²SCAN+rVV10 can choose the wrong magnetic order, or give one to a crystal that really has none."], "caution": "Some of these results are doubtful; see the notes after them.", "values": {"formation_energy_eV_per_atom": -0.021, "energy_above_hull_meV_per_atom": 232, "cohesive_energy_eV_per_atom": 5.05, "band_gap_eV": 1.21, "gap_is_direct": false, "least_direct_gap_eV": 1.29, "density_g_per_cm3": 2.17, "volume_Å3_per_atom": 12.29, "magnetic_order": "ferromagnetic", "kind_of_order_is_decided_in_this_method": false, "net_moment_μB_per_formula_unit": 5.0, "formation_energy_with_spin_orbit_eV_per_atom": -0.02, "band_gap_with_spin_orbit_eV": 1.17, "covalent_groups_of_non_metals_per_formula_unit": {"C8H6N4": 2}, "dimensions_of_bonding": 0, "is_polar": false, "nearest_neighbours_Å": {"C–H": 1.08, "C–N": 1.32, "Mn–N": 2.27, "H–I": 2.79}, "neighbours": {"Mn": "4 N (2 at 2.27 and 2 at 2.28 Å) and 2 I at 2.83 Å [MnN₄I₂ octahedron, angles 72 to 105°]", "C1 and C6": "2 N at 1.32 to 1.34 Å (126° apart) and 1 C at 1.48 Å", "C2 and C7": "1 H at 1.08 Å and 2 C at 1.38 to 1.39 Å (C–C–C 117°)", "C3, C4, C5 and C8": "1 H at 1.08 to 1.09 Å, 1 N at 1.33 to 1.34 Å and 1 C at 1.38 to 1.39 Å (N–C–C 122°)", "N1 and N4": "2 C at 1.32 to 1.34 Å (117° apart)", "N2 and N3": "2 C at 1.33 to 1.34 Å (117° apart) and 1 Mn at 2.27 to 2.28 Å", "H1, H2, H3, H4, H5 and H6": "1 C at 1.08 to 1.09 Å", "I": "1 H at 2.79 Å (bonded to another atom) and 1 Mn at 2.83 Å"}, "shortest_distances_of_other_pairs_Å": {"Mn–C": 3.13}, "lowest_mixture_of_other_formulas": [{"formula": "C3H6N6", "space_group": "P2_1/c", "share_of_atoms": 0.385, "formation_energy_eV_per_atom": -0.23}, {"formula": "C", "share_of_atoms": 0.333}, {"formula": "Mn(NH3)2I2", "space_group": "C2", "share_of_atoms": 0.282, "formation_energy_eV_per_atom": -0.583, "structure_is_by_analogy": true}], "energy_above_that_mixture_meV_per_atom": 232}, "structure": {"cell": {"a": 8.176, "b": 13.764, "c": 17.197, "beta": 97.85}, "sites": [["Mn", "4e", 0, 0.2051, 0.25], ["C", "8f", 0.0117, 0.358, 0.3852], ["C", "8f", 0.0217, 0.267, 0.5812], ["C", "8f", 0.0623, 0.1897, 0.5357], ["C", "8f", 0.1432, 0.2999, 0.6391], ["C", "8f", 0.1776, 0.4585, 0.0726], ["C", "8f", 0.1794, 0.3147, 0.3971], ["C", "8f", 0.2086, 0.0669, 0.8632], ["C", "8f", 0.2413, 0.366, 0.1885], ["N", "8f", 0.0256, 0.421, 0.0617], ["N", "8f", 0.0901, 0.3275, 0.1779], ["N", "8f", 0.2069, 0.2412, 0.349], ["N", "8f", 0.2116, 0.1493, 0.5457], ["H", "8f", 0.0263, 0.159, 0.0109], ["H", "8f", 0.0988, 0.301, 0.9269], ["H", "8f", 0.0862, 0.0351, 0.8536], ["H", "8f", 0.1218, 0.3593, 0.6781], ["H", "8f", 0.1767, 0.1584, 0.7603], ["H", "8f", 0.2059, 0.4895, 0.5287], ["I", "8f", 0.197, 0.0797, 0.1713]], "relaxed_in": "r²SCAN+rVV10", "before_relaxation": {"source": "a measured one from the Crystallography Open Database", "space_group": "C2/c", "cell": {"a": 8.284, "b": 13.844, "c": 17.824, "beta": 97.82}, "sites": [["Mn", "4e", 0, 0.2167, 0.25], ["C", "8f", 0.0128, 0.3635, 0.3852], ["C", "8f", 0.0271, 0.2616, 0.5861], ["C", "8f", 0.0689, 0.1895, 0.5387], ["C", "8f", 0.1449, 0.2901, 0.6444], ["C", "8f", 0.1739, 0.4608, 0.0721], ["C", "8f", 0.1793, 0.3191, 0.3957], ["C", "8f", 0.2193, 0.0569, 0.8644], ["C", "8f", 0.2312, 0.3799, 0.1877], ["N", "8f", 0.0239, 0.4215, 0.0612], ["N", "8f", 0.0843, 0.339, 0.1782], ["N", "8f", 0.2077, 0.2505, 0.3462], ["N", "8f", 0.2149, 0.1486, 0.5468], ["H", "8f", 0.0105, 0.1682, 0.0013], ["H", "8f", 0.078, 0.2903, 0.9211], ["H", "8f", 0.1152, 0.0271, 0.8563], ["H", "8f", 0.1204, 0.3392, 0.6783], ["H", "8f", 0.1956, 0.1349, 0.768], ["H", "8f", 0.2062, 0.4979, 0.5343], ["I", "8f", 0.1874, 0.0906, 0.1703]]}}, "measured": ["Measured at 200 K: a = 8.284 Å, b = 13.844 Å, c = 17.824 Å and β = 97.82° (Ha, Acta Crystallographica E, 2012; COD 2233094). The relaxed volume is 5.3% smaller. In the measured cell, the relaxed fractional coordinates put every atom but H within 0.21 Å of its measured place, and every H within 0.38 Å. A measured place of H is often rough, above all where it was found with X-rays, which hardly see H and put it too near the atom that it is bonded to."], "notes_on_the_results": {"notes": ["Its volume ends 5% smaller than in the measured structure from which it began. The calculation leaves out thermal and zero-point expansion.", "The strongest bonds, judged by their lengths, form separate MnC₁₆N₈H₁₂I₂ groups, and the shortest contact between those is N–H at 2.44 Å. Between atoms other than H it is N–N at 3.03 Å.", "Started from a learned potential's guess instead, DFT ends with 54 of the 78 atoms over 0.15 Å from the places that are given, by up to 0.78 Å for H, in a cell that is strained by up to 9%, and with other spins. That is 1558 meV higher for all 78 atoms together, or 20 meV per atom.", "The formation energy is relative to antiferromagnetic δ-Mn (lower in r²SCAN+rVV10 than its usual form), graphite, N₂ molecules, H₂ molecules and solid I₂.", "The magnetic order is undecided, since the lowest states are too close to rank with confidence. The spins lie 8.0 Å or more apart and hardly couple, so they would be paramagnetic at all but the lowest temperatures.", "The band gap runs from the top of the valence bands at the zone-boundary point k = (0, 1, 0) in the majority spin to the bottom of the conduction bands at a point near k = (0.22, 0, 0.42) in the other. The least direct gap within one spin lies at a point near k = (0.15, 0, 0.15). Here k is in the reciprocal axes of the conventional cell."]}, "run_times": {"relaxation_and_ground_state": ["The learned potential PET-OMat, first guess at the structure, which DFT may not use (78 atoms): 36 s on 4 vCPUs (AMD EPYC).", "r²SCAN+rVV10 single point, 29 runs: from 10 s (78 atoms, 18 k-points, spin-polarised, light settings) to 2.0 min (156 atoms, 18 k-points, spin-polarised, light settings) on 16 vCPUs, summing to 16 min.", "r²SCAN+rVV10 relaxation, 8 runs (78 atoms, spin-polarised): from 18 s (24 k-points, 2 steps) to 2.6 min (42 k-points, 3 steps) on 16 vCPUs, summing to 9.5 min.", "r²SCAN+rVV10 single point with band energies, 4 runs (78 atoms, spin-polarised): from 35 s (50 k-points, bands at 37 k-points) to 60 s (50 k-points, bands at 11 k-points) on 16 vCPUs, summing to 2.8 min.", "r²SCAN+rVV10+SOC single point with band energies (78 atoms, 9 k-points, bands at 19 k-points): 2.5 min on 16 vCPUs (Intel Xeon).", "Together these used 8.3 vCPU-hours."]}}